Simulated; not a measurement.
{"material": "amorphous Si₈₄Ba₁₆ oxide", "family": "silicate glasses and oxynitrides", "design": {"base": "Si", "second": "Ba", "second_percent": 16, "third": null, "third_percent": 0, "fourth": null, "fourth_percent": 0, "nitrogen": 0}, "nominal_atomic_percent": {"Ba": 5.63, "O": 64.79, "Si": 29.58}, "method": "One cell of this glass, which learned potentials quenched from the melt and DFT then relaxed. One cell's values scatter about the glass's. Springs kept the hot anions from pairing. So fast a quench leaves more disorder than a real glass has, and the composition may really crystallise or unmix. VASP then calculated the cells in r²SCAN+rVV10 at one k-point, without spin. A cell counts as relaxed if no force is over 0.15 eV/Å. A learned potential proposes how the ions follow a strain or a field, and directions in which it slides are pinned. That can leave one cell's modulus a fifth too high. The moduli are Voigt's averages, an upper bound. Neighbours are counted within 1.32 times the cation's usual distance to its three nearest anions, and their means are over the cations. The mean bond length averages each kind of bond's median. The formation energy is from the elements' crystals and molecules, whose runs had their own cutoff and k-meshes, with no correction. The electrons' responses are plain r²SCAN's. The spectrum is of independent electrons on a finer mesh, with the empty bands raised by HSE06's shift. Tauc's line is fitted where α is 30,000 to 200,000 per cm, and no gap is given where it ends well below the cells' lowest transitions. The index is at 633 nm, from ε∞ in a finite field, with that spectrum's dispersion.", "check_against_measurements": {"summary": "Against measurements on dense films and bulk glasses of oxides and oxynitrides, this method's mean error, and its root-mean-square error in a change, were: density 1% low and 5% (45 cases); Young's modulus 18% low and 21% (29 cases); index 1% high and 3% (34 cases); dielectric constant κ 3% low and 37% (76 cases); Tauc gap 13% low and 23% (31 cases, and 1 with no value). Over amorphous materials of all sorts, they were 1% high and 2% for 50 bond lengths, and 1% high and 13% for 53 coordination numbers. No formation energy or thermal conductivity was compared.", "properties": {"density": {"bar": "met", "least_change_taken_as_resolved": "12%"}, "Young's modulus": {"bar": "missed, with an error in a change of 21% (23% among films), against a bar of 11% and 64% for predicting no change", "least_change_taken_as_resolved": "26%"}, "refractive index": {"bar": "missed, with an error in a change of 4.1% among films, against a bar of 3.5% and 19% for predicting no change", "least_change_taken_as_resolved": "7%"}, "dielectric constant κ": {"bar": "missed, with an error in a change of 37% (45% among films), against a bar of 15% and 90% for predicting no change", "least_change_taken_as_resolved": "57%"}, "Tauc gap": {"bar": "missed, with an error in a change of 23%, against a bar of 9% and 39% for predicting no change", "least_change_taken_as_resolved": "26%"}, "mean bond length": {"bar": "missed, with an error in a change of 2.7% among films, against a bar of 2% and 22% for predicting no change", "least_change_taken_as_resolved": "4%"}, "mean coordination number": {"bar": "missed, with an error in a change of 13% (15% among films), against a bar of 10% and 69% for predicting no change", "least_change_taken_as_resolved": "17%"}}}, "atoms_in_the_cell": {"Ba": 6, "O": 64, "Si": 29}, "density_g_per_cm3": 2.906, "youngs_modulus_gpa": 49.762, "mean_coordination": 4.429, "mean_bond_length_angstrom": 1.926, "formation_energy_ev_per_atom": -3.049, "bulk_modulus_gpa": 30.626, "shear_modulus_gpa": 20.242, "failures": [], "structure_from_the_learned_potential": {"cubic_cell_side_angstrom": 11.566, "positions_angstrom": {"Ba": [[11.011, 10.821, 3.598], [1.9, 3.351, 0.082], [7.294, 7.907, 10.664], [7.131, 8.957, 3.654], [4.208, 6.088, 4.977], [5.714, 4.07, 0.54]], "O": [[7.23, 9.775, 1.093], [0.961, 1.773, 4.71], [9.684, 8.565, 3.61], [4.228, 6.14, 7.386], [4.988, 3.934, 2.98], [11.301, 0.978, 6.843], [6.16, 0.651, 1.657], [10.83, 6.189, 4.401], [8.309, 9.265, 6.461], [1.343, 6.68, 0.094], [4.66, 3.154, 7.48], [9.205, 3.019, 4.57], [6.8, 6.827, 5.155], [5.518, 4.797, 9.348], [3.253, 3.42, 9.735], [9.478, 8.545, 8.766], [2.022, 8.609, 6.67], [10.929, 8.696, 6.597], [1.19, 0.695, 10.008], [0.499, 8.064, 8.814], [8.346, 0.516, 0.287], [8.838, 0.022, 7.346], [8.876, 11.166, 4.675], [9.153, 2.545, 7.211], [3.815, 0.398, 9.765], [0.69, 8.33, 3.959], [10.605, 7.818, 11.013], [5.237, 7.397, 9.652], [2.318, 6.877, 2.5], [9.075, 6.834, 6.699], [4.173, 1.283, 3.24], [2.372, 3.205, 2.928], [6.578, 10.95, 5.836], [7.888, 4.62, 6.2], [1.88, 9.517, 2.092], [9.237, 3.05, 0.014], [3.454, 8.552, 4.151], [1.765, 11.146, 5.946], [3.567, 8.19, 0.649], [10.585, 4.412, 6.31], [6.84, 6.456, 7.851], [5.667, 2.234, 9.733], [8.001, 5.499, 0.113], [9.602, 1.733, 2.283], [10.696, 5.228, 0.17], [4.542, 0.968, 6.094], [2.277, 1.972, 6.992], [11.022, 7.09, 1.937], [9.118, 4.346, 2.216], [0.699, 6.397, 6.688], [11.387, 3.412, 3.051], [10.866, 0.896, 0.151], [1.234, 4.503, 4.975], [3.582, 5.426, 0.63], [5.863, 0.034, 8.222], [4.059, 10.786, 1.438], [4.193, 10.101, 6.742], [3.66, 3.157, 5.078], [11.003, 10.264, 10.074], [2.18, 10.454, 8.435], [2.321, 10.207, 11.096], [6.18, 11.301, 10.74], [3.952, 1.873, 0.722], [10.256, 1.126, 9.216]], "Si": [[9.458, 1.581, 0.655], [2.594, 10.086, 6.913], [11.202, 0.301, 10.233], [4.673, 3.443, 9.08], [3.937, 2.888, 3.469], [2.429, 11.206, 9.834], [3.002, 9.695, 0.907], [5.405, 0.638, 9.657], [4.52, 0.782, 1.714], [2.192, 8.34, 3.257], [1.14, 3.234, 3.963], [5.295, 11.289, 6.751], [10.876, 7.534, 3.488], [9.21, 4.617, 0.581], [1.201, 1.096, 6.182], [8.2, 10.847, 6.057], [9.783, 3.163, 3.08], [9.897, 1.193, 7.641], [9.166, 3.683, 6.065], [7.552, 6.22, 6.418], [9.424, 8.332, 7.122], [0.681, 7.923, 7.196], [5.308, 6.272, 8.531], [6.968, 11.259, 0.612], [10.844, 8.693, 9.675], [0.031, 5.424, 5.595], [2.793, 6.743, 0.922], [3.789, 2.334, 6.451], [11.335, 6.715, 0.419]]}}, "structure_relaxed_by_dft": {"cubic_cell_side_angstrom": 11.501, "positions_angstrom": {"Ba": [[10.983, 10.77, 3.465], [1.867, 3.376, 0.039], [7.297, 7.909, 10.569], [7.059, 8.87, 3.659], [4.133, 6.074, 5.019], [5.737, 4.023, 0.525]], "O": [[7.196, 9.703, 1.111], [0.934, 1.76, 4.655], [9.624, 8.517, 3.588], [4.16, 6.136, 7.42], [4.976, 3.935, 2.946], [11.254, 0.97, 6.831], [6.135, 0.676, 1.614], [10.737, 6.152, 4.431], [8.282, 9.179, 6.367], [1.358, 6.639, 0.087], [4.681, 3.142, 7.411], [9.117, 3.05, 4.557], [6.699, 6.783, 5.2], [5.46, 4.766, 9.34], [3.188, 3.347, 9.599], [9.438, 8.531, 8.721], [2.04, 8.53, 6.62], [10.889, 8.616, 6.559], [1.206, 0.719, 9.977], [0.525, 8.046, 8.799], [8.332, 0.476, 0.253], [8.835, 11.436, 7.339], [8.909, 11.141, 4.648], [9.044, 2.47, 7.172], [3.818, 0.348, 9.667], [0.707, 8.263, 3.948], [10.545, 7.781, 10.978], [5.17, 7.362, 9.721], [2.351, 6.822, 2.49], [9.006, 6.764, 6.722], [4.136, 1.283, 3.204], [2.342, 3.199, 2.876], [6.579, 10.875, 5.762], [7.778, 4.576, 6.255], [1.858, 9.446, 2.044], [9.134, 3.047, 11.497], [3.468, 8.547, 4.115], [1.756, 11.063, 5.83], [3.585, 8.131, 0.64], [10.491, 4.366, 6.34], [6.776, 6.466, 7.899], [5.639, 2.218, 9.691], [7.965, 5.533, 0.073], [9.466, 1.748, 2.281], [10.653, 5.18, 0.153], [4.554, 0.974, 6.005], [2.288, 1.932, 6.936], [10.981, 7.008, 1.952], [9.023, 4.367, 2.191], [0.703, 6.321, 6.713], [11.287, 3.404, 3.003], [10.834, 0.942, 0.2], [1.199, 4.463, 4.957], [3.589, 5.361, 0.598], [5.883, 0.058, 8.137], [4.027, 10.741, 1.383], [4.187, 10.052, 6.706], [3.622, 3.162, 5.028], [10.944, 10.229, 10.082], [2.103, 10.45, 8.32], [2.296, 10.106, 10.98], [6.169, 11.201, 10.657], [3.913, 1.888, 0.69], [10.196, 1.143, 9.198]], "Si": [[9.388, 1.588, 0.655], [2.582, 10.026, 6.826], [11.152, 0.333, 10.214], [4.637, 3.412, 9.017], [3.91, 2.893, 3.42], [2.411, 11.137, 9.741], [2.99, 9.627, 0.863], [5.401, 0.619, 9.581], [4.489, 0.793, 1.677], [2.199, 8.294, 3.232], [1.108, 3.221, 3.913], [5.3, 11.231, 6.674], [10.815, 7.481, 3.494], [9.15, 4.618, 0.554], [1.195, 1.074, 6.123], [8.203, 10.774, 6.001], [9.677, 3.179, 3.065], [9.841, 1.157, 7.618], [9.063, 3.653, 6.076], [7.467, 6.181, 6.462], [9.383, 8.27, 7.08], [0.705, 7.859, 7.184], [5.235, 6.262, 8.574], [6.942, 11.182, 0.6], [10.794, 8.669, 9.648], [0.006, 5.371, 5.615], [2.814, 6.686, 0.905], [3.789, 2.328, 6.39], [11.287, 6.667, 0.427]]}}, "run_times": ["melt and quench on the learned potential PET-MAD-S 1.6 (with VASP's single points, to correct its pressure), 6 runs (99 to 102 atoms): 5,795 to 7,757 s each on 4 vCPUs (AMD EPYC).", "r²SCAN+rVV10 relaxation in VASP, 6 runs (99 to 102 atoms): 391 to 1,772 s each on 16 vCPUs (AMD EPYC).", "r²SCAN response to a field in VASP, 4 runs (99 to 102 atoms): 1,266 to 2,093 s each on 16 vCPUs (AMD EPYC, Intel Xeon).", "r²SCAN+rVV10 force constants in VASP, 4 runs (99 to 102 atoms): 465 to 1,018 s each on 16 vCPUs (AMD EPYC, Intel Xeon).", "r²SCAN+rVV10 elastic constants in VASP, 6 runs (99 to 102 atoms): 881 to 1,642 s each on 16 vCPUs (AMD EPYC).", "HSE06 levels in VASP, 4 runs (99 to 102 atoms): 195 to 243 s each on 16 vCPUs (AMD EPYC, Intel Xeon).", "r²SCAN optical spectrum in VASP, 4 runs (99 to 102 atoms): 498 to 1,015 s each on 16 vCPUs (AMD EPYC, Intel Xeon).", "r²SCAN response to a field in VASP (again, by damped steps, as the Born charges had missed their sum rule) (99 atoms): 2,363 s on 16 vCPUs (AMD EPYC)."]}